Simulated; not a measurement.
{"property": "formation energy and charge levels of a defect in a 2D semiconductor or insulator", "host": "monolayer WSSe (Janus 2H)", "formula": "WSSe", "defect": "H on a site of Se", "symbol": "H_Se", "series": ["Atoms on a site of Se, in monolayer WSSe, with what is put in changing", "Monolayers with H on the site of an anion, with the host changing"], "method": "Plane-wave PAW DFT in our DFT code, on a free-standing monolayer that repeats only in its plane, with no symmetry and no vibrations. r²SCAN+rVV10 made 71 rough relaxations in a cell of 48 sites at one k-point, from different sites, remade bonds, random moves and net spins, and from the lowest neutral shapes among 120 relaxations in a learned potential. The search had no starts from the learned potential PET-MAD. In 3,051 other cases its starts gave a neutral form over 0.1 eV (4% of a typical gap) below the other first starts' in 1.0%, and such a form of another defect in 2.4%. That test covered only neutral states. r²SCAN+rVV10 relaxed the lowest few at each charge in the main cell of 108 sites at Γ, and HSE06, which has no dispersion here, relaxed the lowest few of those, and each charge's shape at the next. r²SCAN+rVV10 also tried HSE06's lowest. rev-vdW-DF2 relaxed only r²SCAN+rVV10's lowest, or failing that HSE06's. Each of these three functionals has its own lattice, which is held. Forces were brought under 0.025 eV/Å. The charges from −2 to +2 were tried. The screened hybrid is a single point on HSE06's structure. It is r²SCAN with a share of exact exchange that follows the sheet's calculated screening, from 7% at short range to 100% at long range. Spin–orbit coupling is only in the values that name it, which are single points with any moment along the normal. Each listed charge's lowest state in the main cell was tested by our DFT code's search for lower electronic states. A charged cell is corrected to a lone defect by our own form of the dielectric-slab correction (after Komsa and others, Phys. Rev. X 4, 031044), with r²SCAN+rVV10's static polarisabilities and the far atoms' potentials. The large cell has 243 sites. VASP 6.6.1 repeated r²SCAN+rVV10's structures as single points.", "lab_check_and_known_error": "This kind missed its lab check for levels, sites and ionisation energies, and passed it for the type of doping. The levels were measured by tunnelling in Mo and W dichalcogenides on substrates, while these sheets are free, and are themselves uncertain by 0.1 to 0.35 eV. With spin–orbit shifts added, HSE06's one-electron levels missed 21 measured depths by 0.30 eV on average (14% of the gap, against a mark of 10%), mostly by being shallower, and ordered 87% of clearly different pairs rightly. Its charge transition levels missed 12 by 0.29 eV (15%), the screened hybrid's by 0.27 (14%), and both ordered only 55% rightly. HSE06 had the measured type of doping in 24 of 26 cases, and the site, shape or spin in 10 of 14, some of them measured on thicker crystals, and two hosts' ionisation energies missed by 3% on average. Before doubtful measurements were set aside those were 25 of 29, 10 of 15 and, for three hosts, 6%. No formation energy was checked against a measurement. In r²SCAN+rVV10, and mostly in Mo and W dichalcogenides, a cell about twice as large moved formation energies and levels by 0.02 eV on average (under 1% of the mean energy or gap), though a shallow carrier's can move by 0.2. In that functional VASP repeated 49 formation energies to 0.02 eV on average (0.7% of their mean size), and 99 levels to under 0.01 eV (0.3% of the gap). In 59 cases from across this kind, a search with three times the starts found an HSE06 state that was over 0.1 eV lower (4% of a typical gap) at 10 of 195 charges, by up to 0.85 eV, though at none in a Mo or W dichalcogenide.", "definitions": "A defect counts as named while its guests stay near their sites and no other atom leaves its own by most of a bond. Other defects of the same atoms, such as swaps, weren't searched in full. Charge transition levels are thermodynamic, between the lowest shapes and spins found at each charge, and include the weakly screened energy of charging a sheet in vacuum. Of the band gaps, only the screened hybrid's and G₀W₀'s have that energy too, so a level just beyond another method's edge (a negative depth) can be inside a free sheet's gap. The screened hybrid's depths can be a few tenths of an eV too large, as its gap is mostly wider than G₀W₀'s and lacks spin–orbit coupling. A substrate or a dielectric would narrow the gap, and make donors and acceptors shallower. A carrier spreads over the cell if its mean weight on the outer half of the atoms is over 60% of that on all. A charge that is only such a carrier isn't counted, and a method that doesn't hold a charge has no value for its levels. A defect that is positive at mid-gap acts as a donor, and one that is negative as an acceptor, while a neutral one may still be a deep trap. There two charges are given where a level lies within 0.1 eV, and a neutral defect's spread carrier counts as given up. The screening length is 2π times the in-plane polarisability. One-electron levels are Kohn–Sham eigenvalues above that method's valence band, aligned by the far atoms with no charge correction. They're among the ten bands on either side of the last filled one, less those that spread over the cell. Without spin or spin–orbit coupling each holds two electrons. HSE06's solid reservoirs have r²SCAN+rVV10's cells, which are scaled to its own minimum unless they hold layers, chains or molecules. In a limit that is rich in one of the host's elements, the monolayer sets the other's, and no further compound is considered. A method in which the monolayer is unstable against its elements has no such limits. Heights count from the bent sheet, and nearest atoms are in Å from the defect's middle, with z along the normal. Moments are Hirshfeld's. A small v is a vacancy.", "notes": ["H_Se(0) ended with another shape in rev-vdW-DF2 than it started with.", "H_Se(-1) is counted, in r²SCAN+rVV10 and the runs that start from it, with a net spin of 0 μB and another shape. There: One H lies 0.75 Å inwards and 0.41 Å sideways from a site of Se, with 3 W at 1.80, 2.19 and 2.27 Å. Of the host's atoms, these have drawn together: W–W from 3.23 to 2.87 Å.", "H_Se(-1) has another spin within 0.05 eV in HSE06, so its spin is undecided.", "At the charge +2, r²SCAN+rVV10 didn't hold a further hole at the defect.", "In r²SCAN+rVV10 the level to the charge -2 lies well inside the conduction band, and isn't listed."], "host_values": {"vacuum": "Energies count from the mean of the two faces' vacuum levels. In HSE06 that of the S face, at positive z, lies 0.74 eV above the Se face's.", "lattice_constants_Å": {"HSE06": [3.222], "r²SCAN+rVV10": [3.234], "rev-vdW-DF2": [3.238]}, "bonds_in_HSE06_Å": {"W–S": [2.41], "W–Se": [2.52]}, "band_gap_eV": {"HSE06": 2.24, "screened hybrid": 2.76, "r²SCAN+rVV10": 1.85, "rev-vdW-DF2": 1.74, "r²SCAN+rVV10 with spin–orbit coupling": 1.58, "G₀W₀ from r²SCAN, on HSE06's structure": 2.54}, "valence_band_from_the_vacuum_eV": {"HSE06": -5.82, "screened hybrid": -6.12, "r²SCAN+rVV10": -5.67, "rev-vdW-DF2": -5.64, "r²SCAN+rVV10 with spin–orbit coupling": -5.43}, "static_screening_length_in_r²SCAN+rVV10_Å": 41.2, "formation_energy_eV_per_formula_unit": {"HSE06": -2.31, "r²SCAN+rVV10": -2.05, "rev-vdW-DF2": -1.95}}, "formation_energy_when_neutral_eV": {"from H₂ gas and solid Se (P3_121)": {"HSE06": 2.41, "r²SCAN+rVV10": 2.38, "rev-vdW-DF2": 2.31, "r²SCAN+rVV10 in the large cell": 2.38, "r²SCAN+rVV10 in VASP": 2.37}}, "charge_with_the_Fermi_level_at_mid_gap": {"HSE06": "0", "screened hybrid": "0", "r²SCAN+rVV10": "0", "rev-vdW-DF2": "0"}, "charges_stable_within_the_gap": {"HSE06": [1, 0, -1], "screened hybrid": [1, 0, -1]}, "charge_transition_levels": [{"transition": "(+1/0)", "from_the_vacuum_eV": {"HSE06": -5.24, "screened hybrid": -5.25, "r²SCAN+rVV10": -5.24, "rev-vdW-DF2": -5.25, "r²SCAN+rVV10 with spin–orbit coupling": -5.21, "r²SCAN+rVV10 in the large cell": -5.25, "r²SCAN+rVV10 in VASP": -5.25}, "above_the_valence_band_eV": {"HSE06": 0.58, "screened hybrid": 0.87, "r²SCAN+rVV10": 0.42, "rev-vdW-DF2": 0.39, "r²SCAN+rVV10 with spin–orbit coupling": 0.21, "r²SCAN+rVV10 in the large cell": 0.42}, "below_the_conduction_band_eV": {"HSE06": 1.66, "screened hybrid": 1.9, "r²SCAN+rVV10": 1.43, "rev-vdW-DF2": 1.35, "r²SCAN+rVV10 with spin–orbit coupling": 1.37, "r²SCAN+rVV10 in the large cell": 1.43}}, {"transition": "(0/-1)", "caution": "Some of these results are doubtful; see the notes after them.", "from_the_vacuum_eV": {"HSE06": -4.14, "screened hybrid": -4.17, "r²SCAN+rVV10": -4.19, "rev-vdW-DF2": -4.31, "r²SCAN+rVV10 with spin–orbit coupling": -4.18, "r²SCAN+rVV10 in the large cell": -4.2, "r²SCAN+rVV10 in VASP": -4.19}, "above_the_valence_band_eV": {"HSE06": 1.68, "screened hybrid": 1.95, "r²SCAN+rVV10": 1.48, "rev-vdW-DF2": 1.33, "r²SCAN+rVV10 with spin–orbit coupling": 1.24, "r²SCAN+rVV10 in the large cell": 1.47}, "below_the_conduction_band_eV": {"HSE06": 0.56, "screened hybrid": 0.82, "r²SCAN+rVV10": 0.37, "rev-vdW-DF2": 0.41, "r²SCAN+rVV10 with spin–orbit coupling": 0.33, "r²SCAN+rVV10 in the large cell": 0.38}, "notes_on_the_results": {"caution": ["At the charge -1, r²SCAN+rVV10 has another shape or spin than HSE06, and rev-vdW-DF2 starts from that."]}}], "agreement_of_the_methods": "HSE06, r²SCAN+rVV10 and rev-vdW-DF2 agree on the sign of the formation energy from the elements, and span 0.10 eV, or 4% of the largest. HSE06, screened hybrid, r²SCAN+rVV10 and rev-vdW-DF2 agree on its charge at mid-gap. From the vacuum, the 4 functionals' (+1/0) levels span 0.01 eV, or 0% of HSE06's gap. From the vacuum, the 4 functionals' (0/-1) levels span 0.17 eV, or 8% of HSE06's gap.", "states": [{"charge": 1, "method": "HSE06", "net_spin_μB": 0, "structure": "One H lies 0.76 Å inwards from a site of Se, with 3 W at 2.04 Å.", "Bader_charges_e": ["H -0.44"], "one_electron_levels_in_the_gap_eV": {"HSE06": ["1.31 (×2): empty, 60% on W, 16% on S, 14% on Se, 10% on H"], "r²SCAN+rVV10 with spin–orbit coupling": ["0.61 (×2): empty", "0.75 (×2): empty"]}, "charge_correction_eV": 0.75, "nearest_atoms": ["H 0.00 0.00 -0.78", "W -1.54 0.89 0.20", "W 1.54 0.89 0.20", "W 0.00 -1.79 0.20", "S 0.00 0.00 1.80", "Se 1.57 2.71 -1.55", "Se -3.13 0.00 -1.55", "Se 1.56 -2.71 -1.54", "Se 3.13 0.00 -1.54", "Se -1.56 -2.71 -1.55", "Se -1.56 2.71 -1.55", "W 0.00 3.67 0.15", "W -3.18 -1.84 0.15", "W 3.18 -1.84 0.15"]}, {"charge": 0, "method": "HSE06", "net_spin_μB": 1, "structure": "One H lies 0.69 Å inwards and 0.38 Å sideways from a site of Se, with 2 W at 1.90 Å. From it, that site's other neighbours are 1 W at 2.53 Å.", "largest_moments_μB": ["W 0.66", "W 0.06", "W 0.06"], "Bader_charges_e": ["H -0.42"], "one_electron_levels_in_the_gap_eV": {"HSE06": ["0.45: up, filled, 62% on W, 16% on S, 14% on Se, 8% on H", "1.69: up, empty, 62% on W, 15% on S, 14% on Se, 10% on H", "1.77: down, empty, 62% on W, 14% on S, 14% on Se, 10% on H", "1.85: down, empty, 61% on W, 17% on S, 15% on Se, 7% on H"], "r²SCAN+rVV10 with spin–orbit coupling": ["0.36: filled", "1.05 (×2): empty", "1.22: empty"]}, "nearest_atoms": ["H 0.00 0.00 -0.85", "W -1.50 0.55 0.18", "W 1.50 0.55 0.18", "W 0.00 -2.26 0.28", "S 0.00 -0.40 1.78", "Se -1.56 2.36 -1.56", "Se 1.56 2.36 -1.56", "Se 3.10 -0.38 -1.54", "Se -3.10 -0.38 -1.54", "Se -1.55 -3.11 -1.52", "Se 1.55 -3.11 -1.52", "W 0.00 3.32 0.15", "S -1.62 2.40 1.68", "S 1.62 2.40 1.68"]}, {"charge": -1, "method": "HSE06", "net_spin_μB": 2, "structure": "One H lies 0.84 Å inwards from a site of Se, with 3 W at 2.02 (×2) and 2.04 Å.", "largest_moments_μB": ["W 0.57", "W 0.57", "W 0.56"], "Bader_charges_e": ["H -0.40"], "one_electron_levels_in_the_gap_eV": {"HSE06": ["0.94 (×2): up, filled, 61% on W, 15% on S, 13% on Se, 11% on H", "0.01: down, filled, 58% on W, 30% on S, 11% on Se"], "r²SCAN+rVV10 with spin–orbit coupling": ["0.69 (×2): filled"]}, "charge_correction_eV": 0.77, "nearest_atoms": ["H 0.00 0.00 -0.69", "W 1.56 0.90 0.23", "W -0.01 -1.81 0.23", "W -1.57 0.90 0.24", "S -0.01 0.00 1.82", "Se 1.56 2.70 -1.53", "Se -3.13 0.00 -1.53", "Se -1.57 2.70 -1.53", "Se 1.55 -2.71 -1.53", "Se 3.12 0.00 -1.53", "Se -1.56 -2.71 -1.53", "W 3.20 -1.85 0.15", "W -0.01 3.70 0.15", "W -3.21 -1.85 0.15"], "next_states_found": [{"higher_by_eV": {"HSE06": 0.04}, "net_spin_μB": 0, "structure": "One H lies 0.75 Å inwards and 0.42 Å sideways from a site of Se, with 3 W at 1.79, 2.19 and 2.28 Å. Of the host's atoms, these have drawn together: W–W from 3.22 to 2.86 Å."}]}], "lowest_neutral_shapes_of_the_search": [{"method": "r²SCAN+rVV10, roughly, in the small cell", "above_the_lowest_eV": 0.0, "net_spin_μB": 1, "structure": "One H lies 0.69 Å inwards and 0.33 Å sideways from a site of Se, with 2 W at 1.92 Å. From it, that site's other neighbours are 1 W at 2.47 Å."}, {"method": "r²SCAN+rVV10, roughly, in the small cell", "above_the_lowest_eV": 0.01, "net_spin_μB": 1, "structure": "One H lies 0.78 Å inwards from a site of Se, with 3 W at 2.00 (×2) and 2.10 Å."}], "run_times": ["r²SCAN+rVV10 single point in our DFT code (48 atoms): 16 s on 4 vCPUs (AMD EPYC).", "r²SCAN+rVV10 rough relaxations of the search, up to eight in turn, in our DFT code, 19 runs (48 atoms): 42 to 2,068 s each on 4 vCPUs (AMD EPYC 9755).", "relaxations with a learned potential, and not DFT (48 atoms): 3 s on one shared H100.", "r²SCAN+rVV10 single point in our DFT code, 5 runs (108 atoms): 44 to 152 s each on 16 vCPUs (AMD EPYC, AMD EPYC 9755).", "r²SCAN+rVV10 relaxation in our DFT code, 10 runs (108 atoms): 119 to 545 s each on 16 vCPUs (AMD EPYC 9755, Intel Xeon 6975P-C).", "HSE06 single point in our DFT code (108 atoms): 11 s on one H200.", "HSE06 relaxation in our DFT code, 8 runs (108 atoms): 13 to 65 s each on one H100.", "HSE06 search for a lower electronic state in our DFT code, 4 runs (108 atoms): 46 to 79 s each on one H100.", "r²SCAN+rVV10 search for a lower electronic state in our DFT code, 4 runs (108 atoms): 580 to 875 s each on 16 vCPUs (AMD EPYC 9755).", "screened hybrid single point in our DFT code (108 atoms): 29 s on one H200.", "screened hybrid single point with a search for a lower electronic state in our DFT code, 3 runs (108 atoms): 48 to 117 s each on one H100.", "rev-vdW-DF2 single point in our DFT code (108 atoms): 94 s on 16 vCPUs (Intel Xeon).", "rev-vdW-DF2 relaxation with a search for a lower electronic state in our DFT code, 3 runs (108 atoms): 99 to 545 s each on 16 vCPUs (AMD EPYC 9755).", "r²SCAN+rVV10 spin–orbit single point in our DFT code (108 atoms): 13 s on one H200.", "r²SCAN+rVV10 spin–orbit single point with a search for a lower electronic state in our DFT code, 3 runs (108 atoms): 20 to 48 s each on one H100.", "r²SCAN+rVV10 single point in our DFT code (243 atoms): 19 s on one H200.", "r²SCAN+rVV10 relaxation in our DFT code, 3 runs (243 atoms): 18 to 31 s each on one H100."]}